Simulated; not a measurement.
{"formula": "CuNiS2", "space_group": "Pmn2_1", "property": "Bader charges", "method": {"name": "r²SCAN, with Bader's analysis of the density", "program": "our DFT code", "known_error": "In our tests on over 100 crystals, our DFT code's and VASP's mean charges of an element differed by 0.01 e in the median, and by about 0.3 e at most, in perchlorates, where our DFT code's match a calculation with all the electrons."}, "notes": ["Sites are numbered by element in the order of the structure's list, and are given only where an element's atoms differ by 0.05 e or more.", "A Bader charge is not an oxidation state: in a salt it's usually smaller, and in an alloy it also counts how the atoms share the space.", "Our own script averages the atoms' charges, and gives any maximum of the density on a bond between two like atoms of a non-metal or metalloid to those atoms.", "Electrons between the atoms, as in an electride, count as an atom's unless the density has a maximum there."], "values": {"mean_charges_e": {"Cu": 0.59, "Ni": 0.66, "S": -0.62}, "charges_of_unlike_sites_e": {"S1": -0.68, "S2": -0.56}, "mean_basin_volumes_Å3": {"Cu": 12.4, "Ni": 10.3, "S": 19.0}}, "structure": {"cell": {"a": 3.312, "b": 6.245, "c": 5.867}, "sites": [["Cu", "2a", 0, 0.1004, 0], ["Ni", "2a", 0, 0.6712, 0.0454], ["S", "2a", 0, 0.1381, 0.3777], ["S", "2a", 0, 0.3993, 0.789]], "relaxed_in": "r²SCAN", "starting_structure": "a calculated one from the Alexandria database"}, "ground_state": {"method": "r²SCAN", "program": "our DFT code", "energy_above_hull_meV_per_atom": 15, "magnetic_order": "none"}, "run_times": {"this_property": ["Our DFT code, r²SCAN single point with Bader charges (8 atoms, 728 k-points): 56 s on 4 vCPUs (AMD EPYC)."]}}